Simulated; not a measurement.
{"material": "amorphous SiO₂/largely crystalline HfO₂ with an oxide layer of Hg, at 10.9×10¹⁴ cations/cm²", "family": "thinner and thicker dipole layers between amorphous silica and largely crystalline hafnia", "design": {"dopant": "Hg", "codopant": null, "share": 50, "cations": 12}, "added_cations_1e14_per_cm2": {"Hg": 10.88}, "method": "Learned potentials made this structure. NEP89 quenched the two films, and PET-MAD relaxed them, and then, with every mass set to 25 u, melted the middle of the stack at 5000 K, held it at 3200 K for 4.5 ps, cooled it to 1400 K in 9 ps and then to 100 K, and relaxed it. r²SCAN at 500 eV (PAW, Γ point, dipole correction) then relaxed it for up to 12 steps, towards 0.12 eV/Å. Atoms tagged 0 stayed where the potentials put them, and those tagged 2 moved as one body. The undoped stacks' and crystalline oxides' values were calculated beforehand in the DFT code, with the same PAW files. A threshold shift is the vacuum step of a blank, which is the same stack with a layer of HfO₂, less this stack's. The blank's layer has as many cations as this one. What HSE06 adds to the blank is taken from a blank with eight. No cell was tested for whether bonds still join the silica to the hafnia.", "check_against_measurements": "At this dose the method failed its check. With La, Al and Y, mean shifts from the blank were 0.37 V off, where predicting no shift gives 0.29, though the three came out in the measured order. From the stack with no layer, which wasn't the check's zero, they were 0.20 V off. The measured values were interpolated or scaled from other doses, and the other elements and quantities are unchecked at this one. No measured shift was compared for Hg.", "limits": "There is no silicon channel, gate metal or fixed charge, and the layer was put at the interface by hand. The potentials have no explicit long-range electrostatics. PET-MAD's energies favour large dipoles more than r²SCAN's do, so it probably exaggerates differences between layers. The slab's free faces can set its gap. The melt's height is fixed by an assumed volume for each oxide, which the added thickness mostly repeats.", "note": "This is one small glass. Its step scatters from glass to glass by 0.6 to 1.2 V, depending on the layer, so only the mean of many is a prediction. A state's shares are as the DFT code divides it among the atoms, and another division would give other shares.", "zero_of_the_shifts": "The blank only adds HfO₂ to HfO₂, which should shift nothing, yet its vacuum step lies 0.41 ± 0.05 V from that of the stack with no layer, for an unknown cause. So the zero of these shifts is unsure by about that much, and those from the blank were mostly more negative than the measured ones.", "r2SCAN": {"vacuum_step_hafnia_less_silica_eV": -0.015, "slab_gap_eV": 1.266, "highest_filled_state_shares": {"O": 0.77, "Si": 0.0, "Hf": 0.05, "Hg": 0.19}, "lowest_empty_state_shares": {"O": 0.51, "Si": 0.01, "Hf": 0.02, "Hg": 0.46}, "threshold_shift_V": -2.072, "largest_force_left_eV_per_angstrom": 0.088, "dopants": {"Hg": {"effective_coordination_number": 2.46, "oxygen_bond_angstrom": 2.064, "share_of_its_oxygens_on_Si": 0.38, "share_of_its_oxygens_on_Hf": 0.54}}, "Si_O_Si_bridges": 41, "oxygens_on_one_Si": 14, "O_O_bonds": 0}, "structure_from_the_learned_potentials": {"cell_angstrom": [10.5, 10.5, 30.0], "elements": "O O Si O Si O O O O O Si Si O O O O O O O Si O O Si O O O O O Si O O O O Si O Si O Si O O Si O O O Si O O O Si O Si Si Si Si Si O O O O O O O O O Si Si Si Si O Si O Si O O O Hf O O O O O O O Hf Hf O O O O O Hf Hf O O O O O O Hf Hf O O Hf O Hf O O Hf Hf O Hf Hf O O Hf O Hf O O Hf O O O O O O Hf O Hf O O Hf O O O Hf O Hf Hf O O Hf Hf O Hg Hg O Hg O O Hg O Hg O Hg Hg Hg O Hg Hg O O O Hg O O O Hg", "tags": "111011001000011111000100110010101011101010011011010000000011000001111111212212121112222111212211112111111221122112221222212122221122111211222112111111111111111111111111", "positions_angstrom": [[1.957, 3.769, 11.964], [10.171, 4.261, 9.186], [2.263, 0.547, 9.283], [2.556, 7.418, 8.542], [9.899, 1.934, 15.516], [7.494, 3.027, 21.153], [2.048, 0.667, 7.715], [3.734, 3.728, 5.782], [1.565, 9.633, 9.641], [0.396, 8.59, 7.498], [4.088, 7.032, 8.192], [5.14, 9.681, 6.663], [4.251, 5.845, 7.104], [7.37, 6.159, 17.405], [3.87, 0.522, 9.507], [9.359, 4.511, 11.662], [0.436, 7.371, 9.989], [0.786, 6.145, 12.377], [7.866, 5.01, 7.392], [4.957, 4.532, 6.466], [5.914, 10.472, 7.864], [0.955, 8.76, 12.403], [1.022, 4.642, 8.355], [4.654, 8.32, 7.402], [6.35, 1.636, 10.094], [6.347, 9.11, 10.122], [7.579, 8.41, 7.693], [7.849, 2.363, 8.132], [6.248, 10.028, 17.62], [9.134, 9.117, 5.621], [8.953, 2.191, 10.467], [1.551, 3.405, 7.443], [7.541, 4.278, 9.741], [1.189, 8.236, 8.846], [4.966, 0.368, 11.776], [0.264, 7.49, 11.612], [4.645, 8.183, 11.795], [7.139, 3.821, 8.212], [3.251, 6.016, 11.684], [9.204, 5.132, 5.25], [2.136, 5.273, 12.578], [6.347, 9.361, 5.587], [3.873, 10.435, 5.99], [2.219, 4.548, 9.496], [5.697, 9.404, 11.617], [7.524, 7.031, 5.506], [5.82, 5.745, 11.836], [8.248, 10.49, 9.141], [2.306, 0.413, 6.132], [1.718, 1.88, 10.063], [7.704, 5.474, 5.844], [7.001, 9.549, 8.688], [0.225, 5.644, 5.637], [2.143, 3.384, 5.902], [7.676, 8.526, 6.068], [5.615, 3.677, 7.683], [6.231, 4.824, 5.437], [2.024, 1.841, 5.398], [4.802, 6.676, 9.585], [7.364, 0.742, 17.564], [0.423, 7.21, 5.181], [0.58, 5.734, 7.231], [1.295, 9.807, 5.466], [1.266, 4.502, 5.072], [0.193, 8.676, 5.906], [4.64, 6.64, 11.218], [9.047, 3.827, 10.274], [7.86, 1.507, 9.496], [9.194, 7.722, 11.91], [4.811, 1.391, 10.502], [4.057, 2.82, 10.698], [2.479, 3.267, 10.519], [9.193, 6.868, 23.093], [0.498, 0.153, 21.335], [7.443, 9.62, 24.866], [5.696, 8.331, 24.487], [7.611, 8.304, 20.612], [2.198, 4.348, 22.903], [2.341, 8.008, 19.17], [3.947, 1.938, 24.925], [5.344, 6.404, 15.132], [2.585, 5.21, 14.131], [9.246, 0.16, 19.174], [9.2, 3.089, 24.491], [0.445, 0.504, 23.392], [5.701, 4.339, 22.906], [0.449, 1.938, 24.92], [2.484, 9.32, 15.298], [3.858, 8.228, 21.212], [8.279, 5.051, 15.349], [9.194, 8.332, 24.485], [9.033, 4.384, 20.683], [3.941, 9.622, 24.861], [7.445, 7.18, 24.913], [4.031, 0.244, 21.222], [10.348, 8.311, 17.956], [5.359, 5.262, 19.073], [7.255, 5.568, 21.043], [7.445, 5.749, 23.386], [4.04, 1.475, 19.489], [8.056, 3.716, 18.726], [2.383, 0.092, 19.217], [7.177, 6.789, 19.307], [0.298, 8.173, 20.695], [8.896, 4.801, 17.277], [3.942, 7.182, 24.912], [3.945, 4.377, 24.858], [2.095, 9.35, 20.798], [9.13, 9.688, 17.372], [0.441, 9.623, 24.857], [3.944, 5.751, 23.386], [7.832, 1.774, 19.493], [7.428, 0.308, 21.144], [7.449, 1.936, 24.928], [3.946, 0.504, 23.399], [0.447, 4.378, 24.854], [5.69, 3.969, 20.76], [5.699, 9.59, 22.908], [2.196, 6.87, 23.089], [5.7, 3.086, 24.493], [2.198, 1.618, 23.104], [10.212, 0.515, 16.265], [5.695, 6.864, 23.096], [0.331, 5.396, 21.115], [2.193, 9.594, 22.903], [9.198, 4.343, 22.903], [2.198, 3.09, 24.489], [5.698, 1.615, 23.111], [3.81, 6.687, 19.822], [0.26, 5.652, 17.284], [9.196, 1.618, 23.107], [7.447, 0.501, 23.4], [9.855, 2.622, 20.034], [9.169, 5.965, 19.243], [4.167, 5.496, 21.338], [2.194, 8.334, 24.482], [0.685, 2.266, 14.51], [5.633, 9.296, 20.805], [0.444, 5.753, 23.381], [7.45, 4.376, 24.861], [9.189, 9.593, 22.906], [9.279, 9.552, 20.843], [0.62, 6.794, 19.139], [0.446, 7.182, 24.908], [2.061, 4.002, 20.728], [4.139, 8.069, 15.122], [5.215, 9.825, 16.432], [1.865, 0.654, 14.605], [5.835, 2.395, 19.34], [2.88, 2.34, 18.06], [7.62, 0.38, 13.746], [9.817, 3.083, 16.635], [2.523, 9.838, 17.335], [8.747, 8.872, 15.397], [0.956, 2.344, 18.755], [1.418, 5.328, 15.715], [7.311, 7.334, 15.318], [3.912, 2.91, 20.867], [8.833, 4.454, 13.567], [7.569, 6.638, 11.734], [5.427, 7.793, 19.33], [5.4, 10.342, 19.028], [2.278, 5.555, 19.068], [10.197, 8.849, 13.993], [6.764, 9.313, 12.837], [7.322, 8.768, 17.83], [8.534, 1.924, 14.601], [5.16, 5.447, 16.992]]}, "structure_after_r2SCAN": {"cell_angstrom": [10.5, 10.5, 30.0], "elements": "O O Si O Si O O O O O Si Si O O O O O O O Si O O Si O O O O O Si O O O O Si O Si O Si O O Si O O O Si O O O Si O Si Si Si Si Si O O O O O O O O O Si Si Si Si O Si O Si O O O Hf O O O O O O O Hf Hf O O O O O Hf Hf O O O O O O Hf Hf O O Hf O Hf O O Hf Hf O Hf Hf O O Hf O Hf O O Hf O O O O O O Hf O Hf O O Hf O O O Hf O Hf Hf O O Hf Hf O Hg Hg O Hg O O Hg O Hg O Hg Hg Hg O Hg Hg O O O Hg O O O Hg", "tags": "111011001000011111000100110010101011101010011011010000000011000001111111212212121112222111212211112111111221122112221222212122221122111211222112111111111111111111111111", "positions_angstrom": [[1.964, 3.784, 11.946], [10.17, 4.247, 9.173], [2.259, 0.549, 9.283], [2.556, 7.418, 8.542], [9.909, 2.127, 15.36], [7.415, 3.249, 21.039], [2.048, 0.667, 7.715], [3.734, 3.728, 5.782], [1.563, 9.635, 9.638], [0.396, 8.59, 7.498], [4.088, 7.032, 8.192], [5.14, 9.681, 6.663], [4.251, 5.845, 7.104], [7.314, 6.375, 17.315], [3.867, 0.526, 9.493], [9.372, 4.523, 11.65], [0.438, 7.368, 9.985], [0.79, 6.154, 12.38], [7.866, 5.01, 7.392], [4.957, 4.532, 6.466], [5.914, 10.472, 7.864], [0.95, 8.763, 12.386], [1.022, 4.642, 8.355], [4.654, 8.32, 7.402], [6.349, 1.626, 10.096], [6.335, 9.109, 10.109], [7.579, 8.41, 7.693], [7.849, 2.363, 8.132], [6.154, 10.221, 17.517], [9.134, 9.117, 5.621], [8.948, 2.197, 10.468], [1.551, 3.405, 7.443], [7.541, 4.276, 9.736], [1.189, 8.236, 8.846], [4.933, 0.361, 11.762], [0.263, 7.49, 11.612], [4.672, 8.18, 11.807], [7.139, 3.821, 8.212], [3.246, 6.031, 11.669], [9.204, 5.132, 5.25], [2.14, 5.28, 12.576], [6.347, 9.361, 5.587], [3.873, 10.435, 5.99], [2.224, 4.557, 9.484], [5.699, 9.417, 11.607], [7.524, 7.031, 5.506], [5.826, 5.74, 11.806], [8.245, 10.492, 9.14], [2.306, 0.413, 6.132], [1.721, 1.888, 10.055], [7.704, 5.474, 5.844], [7.001, 9.549, 8.688], [0.225, 5.644, 5.637], [2.143, 3.384, 5.902], [7.676, 8.526, 6.068], [5.615, 3.677, 7.683], [6.231, 4.824, 5.437], [2.024, 1.841, 5.398], [4.807, 6.685, 9.582], [7.252, 0.946, 17.416], [0.423, 7.21, 5.181], [0.58, 5.734, 7.231], [1.295, 9.807, 5.466], [1.266, 4.502, 5.072], [0.193, 8.676, 5.906], [4.641, 6.645, 11.214], [9.051, 3.832, 10.277], [7.86, 1.509, 9.5], [9.191, 7.727, 11.895], [4.804, 1.39, 10.494], [4.06, 2.824, 10.685], [2.484, 3.275, 10.509], [9.121, 7.09, 23.008], [0.435, 0.381, 21.23], [7.371, 9.843, 24.782], [5.624, 8.554, 24.402], [7.574, 8.533, 20.503], [2.126, 4.57, 22.818], [2.252, 8.221, 19.092], [3.875, 2.16, 24.841], [5.279, 6.55, 15.059], [2.582, 5.193, 14.122], [9.139, 0.382, 19.071], [9.128, 3.312, 24.406], [0.373, 0.726, 23.308], [5.629, 4.562, 22.822], [0.377, 2.16, 24.835], [2.395, 9.388, 15.259], [3.78, 8.443, 21.118], [8.12, 5.286, 15.247], [9.122, 8.555, 24.401], [8.972, 4.582, 20.618], [3.868, 9.845, 24.776], [7.372, 7.403, 24.829], [3.969, 0.458, 21.127], [10.223, 8.524, 17.886], [5.274, 5.466, 18.978], [7.185, 5.778, 20.931], [7.373, 5.971, 23.302], [3.964, 1.695, 19.417], [8.022, 3.846, 18.538], [2.334, 0.287, 19.132], [7.14, 7.019, 19.23], [0.211, 8.398, 20.603], [8.829, 5.003, 17.166], [3.87, 7.405, 24.828], [3.873, 4.6, 24.774], [2.013, 9.561, 20.724], [9.05, 9.921, 17.286], [0.369, 9.846, 24.773], [3.872, 5.974, 23.302], [7.721, 1.98, 19.401], [7.349, 0.528, 21.06], [7.377, 2.158, 24.843], [3.874, 0.726, 23.314], [0.375, 4.601, 24.77], [5.595, 4.183, 20.689], [5.627, 9.813, 22.824], [2.124, 7.093, 23.004], [5.628, 3.309, 24.409], [2.126, 1.841, 23.02], [10.152, 0.749, 16.193], [5.623, 7.087, 23.012], [0.258, 5.624, 21.022], [2.121, 9.816, 22.818], [9.125, 4.566, 22.819], [2.126, 3.312, 24.404], [5.626, 1.838, 23.027], [3.747, 6.911, 19.733], [0.18, 5.912, 17.171], [9.124, 1.841, 23.022], [7.375, 0.724, 23.315], [9.763, 2.815, 19.973], [9.102, 6.116, 19.134], [4.091, 5.712, 21.238], [2.122, 8.557, 24.398], [0.712, 2.34, 14.347], [5.559, 9.515, 20.731], [0.372, 5.976, 23.296], [7.378, 4.599, 24.777], [9.117, 9.816, 22.822], [9.217, 9.792, 20.766], [0.538, 6.992, 19.064], [0.374, 7.405, 24.824], [2.0, 4.229, 20.638], [4.008, 8.134, 15.089], [5.095, 9.95, 16.356], [1.838, 0.72, 14.555], [5.749, 2.633, 19.239], [2.777, 2.552, 18.004], [7.645, 0.504, 13.632], [9.838, 3.396, 16.337], [2.463, 9.978, 17.28], [8.663, 9.123, 15.276], [0.874, 2.533, 18.734], [1.379, 5.46, 15.674], [7.242, 7.551, 15.287], [3.837, 3.112, 20.81], [8.75, 4.599, 13.534], [7.557, 6.667, 11.698], [5.384, 8.0, 19.273], [5.339, 10.557, 18.936], [2.207, 5.774, 18.957], [10.153, 8.966, 13.936], [6.806, 9.381, 12.786], [7.246, 8.973, 17.712], [8.549, 2.081, 14.427], [5.109, 5.622, 16.923]]}, "run_times": ["melt and quench of 2 cells with the learned potential PET-MAD, 64 runs (168 atoms): 2,185 to 7,542 s each on 4 vCPUs (AMD EPYC, Intel Xeon).", "r²SCAN relaxation, 117 runs (168 atoms): 182 to 1,627 s each on 16 vCPUs (AMD EPYC, Intel Xeon).", "HSE06 single point, 3 runs (168 atoms): 560 to 1,955 s each on 16 vCPUs (AMD EPYC, Intel Xeon)."]}